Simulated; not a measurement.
{"material": "Hf0.5Zr0.5O2 with Pb on 3.12% of the cation sites and compensating vacancies on 1.56% of the O sites, stress-free", "wanted": "its permittivity, stiffness and piezoelectric constants", "series": ["Hf0.5Zr0.5O2 with 1 X on cation sites and 1 anion vacancy, in a cell of 32 formula units, stress-free: the element X changes", "Fluorite oxides with 1 Pb on cation sites and 1 anion vacancy, in a cell of 32 formula units, stress-free: the host changes", "Hf0.5Zr0.5O2 with n Pb on cation sites and n anion vacancies, in a cell of 32 formula units, stress-free: the number n changes"], "method": "Plane-wave PAW DFT in our DFT code, at 0 K, in a neutral periodic cell of 32 formula units, Zr16Hf15PbO63, with a smooth cutoff centred at 570 eV (510 in HSE06). Structures were searched with the learned potential PET-MAD, and relaxed on the forces of r²SCAN+rVV10. The cations are in one fixed quasi-random arrangement. Vacancies and guest anions are on the lowest sites that a search of each stress-free phase found. The search for the tetragonal phase leans against forms in which Hf and Zr lose their eighth bond, so such a form can lie lower. The cell's edges are relaxed and its angles held, but for the monoclinic one. Values in r²SCAN, PBEsol, LDA and HSE06 are each relaxed again in that functional, on its own lattice. Gaps are between the last filled and the first empty level on four k-points that include Γ, after a search for lower electronic states. Optical permittivities and Born charges are by perturbation theory, on k-points that our DFT code refines. The ions' harmonic response, the stiffness and the Berry phases are by finite differences on the k-point (¼, ¼, ¼), and in HSE06 on those four points.", "definitions": "Permittivities are relative and at fixed strain, stiffnesses are at fixed field, and piezoelectric constants are the proper ones. All are those of one domain, with no part from moving walls, hopping defects or a change of phase. Axes 1, 2 and 3 are x, y and z, which lie along or near each cell's a, b and c. In the polar phase a is the long axis, and c points along the polarisation as counted from the fluorite structure. The tetragonal phase has a cell like the fluorite's, and its fourfold axis is that of its largest shift, which is usually a. d33f is along c, with the plane across it clamped. A mean is a third of the trace. The effective polar frequency is that at which one vibration with all the Born charges' strength would give the ions' part of the permittivity. The shifts are means along axis 3, for a field or a strain along it, and linearity is tested only there. Coordinations are Hoppe's effective ones.", "known_errors": ["Mean errors of r²SCAN+rVV10 against measurements at room temperature, with marks that were set beforehand: monoclinic and polar fluorites' static permittivity, 17% on 4 values (mark 25%); bulk yttria-stabilised zirconia's static permittivity, 21% on 4 values (mark 20%) and 44% on 1 change with doping, which misses; doped tetragonal and cubic films' static permittivity, 41% on 6 values (mark 25%), which misses; yttria-stabilised zirconia's optical permittivity, 9% on 1 value (mark 10%).", "For HfO2 and its alloys alone, the sizes were off by these amounts: static permittivity −31 to +145% (8 values).", "For ZrO2 and its alloys alone, the sizes were off by these amounts: static permittivity −11 to +27% (6 values); optical permittivity +9% (1 value).", "Laboratories differ by up to about half on these permittivities. Stiffnesses, piezoelectric constants, strained films and uncompensated vacancies weren't checked against measurements.", "Against denser k-meshes, in one or two doped cells, the semilocal permittivities, stiffnesses and e33 moved by 0.2% at most, and the shears' e by under 2%, but the one k-point splits tetragonal HfO2's two equal principal values by up to 6%.", "In 16 polar cells VASP, along our DFT code's patterns of shifts, differed on average by 2.9% in the ions' part of ε33, 3.7% in e33 and 0.6% in C33.", "In 3 doped hafnias, the standard deviation between two or three quasi-random arrangements was 0 to 2% in the monoclinic phase's mean static permittivity, 1 to 5% in the polar one's, 18 to 39% in the tetragonal one's and 7 to 43% in e33.", "In 5 doped zirconias, the standard deviation between two or three quasi-random arrangements was 0 to 1% in the monoclinic phase's mean static permittivity, 1 to 10% in the polar one's, 2 to 7% in the tetragonal one's and 3 to 32% in e33."], "doubts": ["Some of these results are doubtful; see the notes after them."], "phases": {"polar orthorhombic (Pca2₁)": {"mean_static_permittivity": {"r²SCAN+rVV10": 23.5, "r²SCAN": 24.2, "PBEsol": 24.8, "LDA": 23.4, "HSE06": 23.3}, "static_permittivity_11_22_33": {"r²SCAN+rVV10": [20.8, 24.6, 25.1], "r²SCAN": [21.3, 25.6, 25.9], "PBEsol": [22.0, 26.5, 26.0], "LDA": [20.8, 24.8, 24.5], "HSE06": [20.5, 24.5, 25.0]}, "mean_optical_permittivity": {"r²SCAN+rVV10": 4.96, "r²SCAN": 4.94, "PBEsol": 5.41, "LDA": 5.41, "HSE06": 4.61}, "e33_C_per_m2": {"r²SCAN+rVV10": -1.44, "r²SCAN": -1.28, "PBEsol": -1.37, "LDA": -1.57, "HSE06": -1.24}, "e31_C_per_m2": {"r²SCAN+rVV10": -1.61, "r²SCAN": -1.88, "PBEsol": -1.54, "LDA": -1.24, "HSE06": -1.92}, "e32_C_per_m2": {"r²SCAN+rVV10": -1.75, "r²SCAN": -1.74, "PBEsol": -1.67, "LDA": -1.65, "HSE06": -1.66}, "e15_C_per_m2": {"r²SCAN+rVV10": -0.24, "r²SCAN": -0.3, "PBEsol": -0.24, "LDA": -0.16, "HSE06": -0.32}, "e24_C_per_m2": {"r²SCAN+rVV10": 0.66, "r²SCAN": 0.66, "PBEsol": 0.7, "LDA": 0.72, "HSE06": 0.57}, "d33_pm_per_V": {"r²SCAN+rVV10": -2.2, "r²SCAN": -1.5, "PBEsol": -2.1, "LDA": -2.9, "HSE06": -1.4}, "d31_pm_per_V": {"r²SCAN+rVV10": -2.6, "r²SCAN": -3.9, "PBEsol": -2.5, "LDA": -1.0, "HSE06": -4.3}, "d32_pm_per_V": {"r²SCAN+rVV10": -3.1, "r²SCAN": -2.9, "PBEsol": -3.0, "LDA": -3.0, "HSE06": -2.5}, "d15_pm_per_V": {"r²SCAN+rVV10": -2.7, "r²SCAN": -3.7, "PBEsol": -2.9, "LDA": -1.8, "HSE06": -4.0}, "d24_pm_per_V": {"r²SCAN+rVV10": 7.5, "r²SCAN": 7.6, "PBEsol": 8.6, "LDA": 8.3, "HSE06": 6.4}, "d33f_pm_per_V": {"r²SCAN+rVV10": -3.92, "r²SCAN": -3.44, "PBEsol": -3.86, "LDA": -4.31, "HSE06": -3.24}, "C11_C22_C33_GPa": {"r²SCAN+rVV10": [373, 372, 370], "r²SCAN": [351, 372, 373], "PBEsol": [358, 357, 355], "LDA": [394, 373, 366], "HSE06": [346, 382, 382]}, "C23_C13_C12_GPa": {"r²SCAN+rVV10": [120, 108, 140], "r²SCAN": [120, 100, 130], "PBEsol": [118, 108, 137], "LDA": [125, 123, 155], "HSE06": [122, 96, 128]}, "C44_C55_C66_GPa": {"r²SCAN+rVV10": [89, 88, 121], "r²SCAN": [87, 82, 116], "PBEsol": [83, 82, 114], "LDA": [87, 91, 124], "HSE06": [90, 80, 116]}, "Hill_bulk_and_shear_moduli_GPa": {"r²SCAN+rVV10": [205, 108], "r²SCAN": [199, 105], "PBEsol": [199, 101], "LDA": [215, 108], "HSE06": [200, 106]}, "gap_eV": {"r²SCAN+rVV10": 3.5, "r²SCAN": 3.53, "PBEsol": 3.05, "LDA": 3.03, "HSE06": 4.28}, "lattice_constants_A": {"r²SCAN+rVV10": [5.267, 5.036, 5.081], "r²SCAN": [5.283, 5.049, 5.097], "PBEsol": [5.258, 5.032, 5.075], "LDA": [5.212, 4.994, 5.032], "HSE06": [5.273, 5.045, 5.091]}, "what_explains_them_in_r²SCAN+rVV10": {"volume_per_cation_site_A3": 33.69, "density_g_per_cm3": 8.244, "by_element": {"Pb": {"coordination": 6.0, "bond_A": 2.423, "bader_charge_e": 1.37, "mean_born_charge_e": 3.38, "shift_against_O_pm_per_MV_per_cm": 0.9, "shift_against_O_pm_per_percent_of_strain": -2.08}, "Hf": {"coordination": 6.7, "bond_A": 2.129, "bader_charge_e": 2.73, "mean_born_charge_e": 5.26, "shift_against_O_pm_per_MV_per_cm": 0.8, "shift_against_O_pm_per_percent_of_strain": -1.05}, "Zr": {"coordination": 6.7, "bond_A": 2.144, "bader_charge_e": 2.69, "mean_born_charge_e": 5.33, "shift_against_O_pm_per_MV_per_cm": 0.84, "shift_against_O_pm_per_percent_of_strain": -1.1}, "O": {"coordination": 3.4, "bond_A": 2.137, "bader_charge_e": -1.35, "mean_born_charge_e": -2.66}}, "largest_shear_stress_that_the_held_shape_leaves_GPa": 0.4, "anions'_mean_polar_shift_A": 0.285, "vacancies'_and_guest_anions'_sites": [{"what": "anion vacancy", "bonded_sites": ["Hf", "Pb", "Zr"], "nearest_dopant_A": 2.0}], "effective_polar_frequency_per_cm": 303, "ions'_part_of_the_permittivity_33": {"linear": 20.2, "between fields of ±1 MV/cm": 20.2}, "with_the_ions_clamped": {"e33_C_per_m2": 0.64, "C33_GPa": 424}, "ions'_part_of_e33_C_per_m2": {"linear": -2.08, "between strains of ±0.5%": -2.08}}}, "tetragonal (P4₂/nmc)": {"mean_static_permittivity": {"r²SCAN+rVV10": 70.0, "r²SCAN": 38.7, "PBEsol": 40.1, "LDA": 51.0, "HSE06": 35.9}, "static_permittivity's_principal_values": {"r²SCAN+rVV10": [19.7, 82.6, 107.8], "r²SCAN": [20.9, 47.1, 48.0], "PBEsol": [22.3, 48.5, 49.7], "LDA": [21.0, 62.8, 69.2], "HSE06": [20.3, 38.9, 48.6]}, "mean_optical_permittivity": {"r²SCAN+rVV10": 4.99, "r²SCAN": 4.93, "PBEsol": 5.41, "LDA": 5.48, "HSE06": 4.59}, "gap_eV": {"r²SCAN+rVV10": 3.63, "r²SCAN": 3.72, "PBEsol": 3.28, "LDA": 3.16, "HSE06": 4.59}, "lattice_constants_A": {"r²SCAN+rVV10": [5.202, 5.08, 5.079], "r²SCAN": [5.227, 5.108, 5.097], "PBEsol": [5.189, 5.091, 5.08], "LDA": [5.119, 5.032, 5.03], "HSE06": [5.229, 5.095, 5.096]}, "share_of_Hf_and_Zr_with_eight_bonds_of_those_that_vacancies_allow": {"r²SCAN+rVV10": 0.96, "r²SCAN": 0.52, "PBEsol": 0.59, "LDA": 1.0, "HSE06": 0.41}, "no_value": {"r²SCAN+rVV10": "It's unstable against some strain, so nothing that rests on its stiffness is given."}, "what_explains_them_in_r²SCAN+rVV10": {"volume_per_cation_site_A3": 33.55, "density_g_per_cm3": 8.278, "by_element": {"Pb": {"coordination": 5.7, "bond_A": 2.396, "bader_charge_e": 1.36, "mean_born_charge_e": 3.27, "shift_against_O_pm_per_MV_per_cm": 8.06}, "Hf": {"coordination": 6.4, "bond_A": 2.13, "bader_charge_e": 2.73, "mean_born_charge_e": 5.3, "shift_against_O_pm_per_MV_per_cm": 15.49}, "Zr": {"coordination": 6.5, "bond_A": 2.149, "bader_charge_e": 2.7, "mean_born_charge_e": 5.42, "shift_against_O_pm_per_MV_per_cm": 16.12}, "O": {"coordination": 3.3, "bond_A": 2.143, "bader_charge_e": -1.36, "mean_born_charge_e": -2.69}}, "largest_shear_stress_that_the_held_shape_leaves_GPa": 0.4, "anions'_mean_tetragonal_shift_along_a_b_c_A": [0.28, 0.02, 0.0], "vacancies'_and_guest_anions'_sites": [{"what": "anion vacancy", "bonded_sites": ["Hf", "Hf", "Pb", "Zr"], "nearest_dopant_A": 2.1}], "effective_polar_frequency_per_cm": 163, "ions'_part_of_the_permittivity_33": {"linear": 101.5, "between fields of ±1 MV/cm": 353.8}}}, "monoclinic (P2₁/c)": {"mean_static_permittivity": {"r²SCAN+rVV10": 19.2, "r²SCAN": 19.5, "PBEsol": 20.1, "LDA": 19.1, "HSE06": 18.7}, "static_permittivity's_principal_values": {"r²SCAN+rVV10": [15.9, 20.3, 21.3], "r²SCAN": [16.3, 20.6, 21.6], "PBEsol": [16.6, 21.2, 22.5], "LDA": [15.7, 20.0, 21.5], "HSE06": [16.0, 19.6, 20.6]}, "mean_optical_permittivity": {"r²SCAN+rVV10": 4.83, "r²SCAN": 4.78, "PBEsol": 5.23, "LDA": 5.25, "HSE06": 4.45}, "Hill_bulk_and_shear_moduli_GPa": {"r²SCAN+rVV10": [162, 94]}, "gap_eV": {"r²SCAN+rVV10": 3.35, "r²SCAN": 3.34, "PBEsol": 2.89, "LDA": 2.88, "HSE06": 4.08}, "lattice_constants_A": {"r²SCAN+rVV10": [5.269, 5.099, 5.23], "r²SCAN": [5.31, 5.128, 5.227], "PBEsol": [5.282, 5.106, 5.215], "LDA": [5.224, 5.058, 5.182], "HSE06": [5.315, 5.136, 5.208]}, "what_explains_them_in_r²SCAN+rVV10": {"angles_deg": [90.0, 90.0, 98.9], "volume_per_cation_site_A3": 34.71, "density_g_per_cm3": 8.002, "by_element": {"Pb": {"coordination": 5.5, "bond_A": 2.397, "bader_charge_e": 1.37, "mean_born_charge_e": 3.34, "shift_against_O_pm_per_MV_per_cm": 0.98}, "Hf": {"coordination": 6.7, "bond_A": 2.125, "bader_charge_e": 2.72, "mean_born_charge_e": 5.2, "shift_against_O_pm_per_MV_per_cm": 0.54}, "Zr": {"coordination": 6.6, "bond_A": 2.14, "bader_charge_e": 2.68, "mean_born_charge_e": 5.26, "shift_against_O_pm_per_MV_per_cm": 0.56}, "O": {"coordination": 3.4, "bond_A": 2.135, "bader_charge_e": -1.35, "mean_born_charge_e": -2.63}}, "largest_shear_stress_that_the_held_shape_leaves_GPa": 0.3, "vacancies'_and_guest_anions'_sites": [{"what": "anion vacancy", "bonded_sites": ["Hf", "Pb", "Zr"], "nearest_dopant_A": 2.1}], "effective_polar_frequency_per_cm": 340, "ions'_part_of_the_permittivity_33": {"linear": 15.3, "between fields of ±1 MV/cm": 15.3}}}}, "changes": {"from": "Hf0.5Zr0.5O2, stress-free", "the polar phase's mean static permittivity": {"r²SCAN+rVV10": 0.6, "r²SCAN": 0.6, "PBEsol": 0.6, "LDA": 0.7, "HSE06": 0.6, "methods_agree_on_the_sign": "yes"}, "the polar phase's e33, in C/m²": {"r²SCAN+rVV10": 0.08, "r²SCAN": 0.09, "PBEsol": 0.07, "LDA": 0.04, "HSE06": 0.11, "methods_agree_on_the_sign": "yes"}, "the polar phase's d33 with its plane clamped, in pm/V": {"r²SCAN+rVV10": -0.04, "r²SCAN": 0.04, "PBEsol": -0.04, "LDA": -0.15, "HSE06": 0.08, "methods_agree_on_the_sign": "no"}, "the tetragonal phase's mean static permittivity": {"r²SCAN+rVV10": 9.8, "r²SCAN": -38.6, "PBEsol": -23.3, "LDA": 4.8, "HSE06": -27.0, "methods_agree_on_the_sign": "no"}, "the monoclinic phase's mean static permittivity": {"r²SCAN+rVV10": 0.7, "r²SCAN": 0.7, "PBEsol": 0.7, "LDA": 0.6, "HSE06": 0.6, "methods_agree_on_the_sign": "yes"}}, "r²SCAN+rVV10_structure_of_the_polar_phase": {"cell_A": [[10.533, 0.0, 0.0], [0.0, 10.072, 0.0], [0.0, 0.0, 10.162]], "fractional_positions": {"Pb": "0.0002 0.0213 0.0032", "Hf": "0.9808 0.9887 0.5021; 0.0154 0.7579 0.2499; 0.9820 0.4950 0.5009; 0.0158 0.2613 0.7422; 0.7326 0.7581 0.5010; 0.7298 0.2560 0.4988; 0.5174 0.7573 0.7505; 0.5155 0.7570 0.2500; 0.4873 0.4931 0.9992; 0.4825 0.4912 0.4977; 0.5166 0.2580 0.7474; 0.2645 0.9860 0.2527; 0.2355 0.7553 0.0004; 0.2307 0.7580 0.5011; 0.2493 0.2609 0.9884", "Zr": "0.0133 0.7602 0.7546; 0.9845 0.4849 0.9990; 0.0099 0.2621 0.2657; 0.7661 0.9901 0.7496; 0.7649 0.9877 0.2509; 0.7389 0.7607 0.0021; 0.7648 0.4901 0.7501; 0.7641 0.4922 0.2492; 0.7299 0.2570 0.9995; 0.4837 0.9885 0.0002; 0.4823 0.9879 0.5010; 0.5133 0.2568 0.2500; 0.2644 0.9863 0.7530; 0.2658 0.4942 0.7461; 0.2631 0.4908 0.2462; 0.2348 0.2552 0.4975", "O": "0.8672 0.8570 0.8748; 0.8807 0.8519 0.6247; 0.8671 0.8524 0.3785; 0.8800 0.8460 0.1304; 0.9340 0.5862 0.8205; 0.8158 0.5894 0.5684; 0.9332 0.5871 0.3200; 0.8156 0.5831 0.0664; 0.8675 0.3488 0.8733; 0.8824 0.3555 0.6224; 0.8636 0.3546 0.3772; 0.8868 0.3472 0.1254; 0.9315 0.0912 0.7900; 0.8106 0.0848 0.5577; 0.9346 0.0858 0.3155; 0.7975 0.0905 0.0732; 0.6155 0.8933 0.8763; 0.6312 0.8917 0.6253; 0.6146 0.8907 0.3759; 0.6312 0.8921 0.1266; 0.6844 0.6602 0.8177; 0.5657 0.6575 0.5693; 0.6827 0.6587 0.3206; 0.5674 0.6581 0.0718; 0.6150 0.3950 0.8730; 0.6324 0.3923 0.6237; 0.6141 0.3933 0.3752; 0.6329 0.3932 0.1244; 0.6795 0.1592 0.8174; 0.5634 0.1583 0.5695; 0.6805 0.1592 0.3198; 0.5548 0.1618 0.0669; 0.3692 0.8513 0.8761; 0.3812 0.8522 0.6266; 0.3650 0.8508 0.3759; 0.3860 0.8546 0.1257; 0.4346 0.5901 0.8198; 0.3169 0.5898 0.5676; 0.4321 0.5868 0.3164; 0.3166 0.5847 0.0669; 0.3707 0.3566 0.8695; 0.3846 0.3540 0.6210; 0.3630 0.3551 0.3705; 0.3857 0.3555 0.1195; 0.4281 0.0926 0.8217; 0.3133 0.0867 0.5693; 0.4306 0.0871 0.3191; 0.2992 0.0861 0.0688; 0.1240 0.8864 0.8757; 0.1296 0.8950 0.6257; 0.1147 0.8932 0.3782; 0.1450 0.8734 0.1360; 0.1825 0.6563 0.8216; 0.0668 0.6585 0.5726; 0.1828 0.6555 0.3256; 0.0716 0.6442 0.0777; 0.1200 0.3913 0.8741; 0.1337 0.3934 0.6224; 0.1140 0.3967 0.3750; 0.1327 0.3589 0.1213; 0.1781 0.1569 0.8229; 0.0631 0.1631 0.5598; 0.1793 0.1565 0.3146"}}, "notes_on_the_results": {"doubts": ["In r²SCAN, PBEsol and HSE06 the tetragonal cell has distorted with the cell's own period, and only 41 to 59% of the Hf and Zr that could have eight bonds keep them. That can halve its permittivity. The other methods are in a less distorted form.", "In r²SCAN+rVV10 the tetragonal cell would deform if it were wholly free, so its permittivity is only that of a held cell. The other methods weren't tested for that.", "The tetragonal phase's ions don't respond linearly to fields of ±1 MV/cm in r²SCAN+rVV10, so its linear values may hold only for much smaller ones.", "The methods disagree widely on the tetragonal phase's mean static permittivity: from 35.9 to 70.0."]}, "run_times": ["one phase's search with PET-MAD, and its r²SCAN+rVV10 relaxations in our DFT code, 6 runs (95 atoms): 291 to 3,030 s each on 8 vCPUs (AMD EPYC).", "r²SCAN+rVV10 relaxations and responses to fields and strains, for 3 phases, in our DFT code (95 atoms): 3,667 s on 16 vCPUs (AMD EPYC).", "the phases relaxed again in r²SCAN, in our DFT code, with steps from PET-MAD (95 atoms): 221 s on 8 vCPUs (AMD EPYC).", "r²SCAN relaxations and responses to fields and strains, for 3 phases, in our DFT code (95 atoms): 1,471 s on 16 vCPUs (AMD EPYC).", "the phases relaxed again in PBEsol, in our DFT code, with steps from PET-MAD (95 atoms): 240 s on 8 vCPUs (AMD EPYC).", "PBEsol relaxations and responses to fields and strains, for 3 phases, in our DFT code (95 atoms): 1,334 s on 16 vCPUs (AMD EPYC).", "the phases relaxed again in LDA, in our DFT code, with steps from PET-MAD (95 atoms): 245 s on 8 vCPUs (AMD EPYC).", "LDA relaxations and responses to fields and strains, for 3 phases, in our DFT code (95 atoms): 1,071 s on 16 vCPUs (AMD EPYC).", "HSE06 relaxations and responses to fields and strains, for 3 phases, in our DFT code (95 atoms): 493 s on one H200."]}